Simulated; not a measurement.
{"formula": "AgAu4Zn8", "space_group": "Pmm2", "property": "Mössbauer parameters", "of": {"nucleus": "197Au"}, "method": {"name": "r²SCAN", "program": "dft", "known_error": "Those of linear gold(I) were 11 to 38% too small, and those of square-planar gold(III) up to 1.9 mm/s off, most of all where the measured one is near zero."}, "notes": ["Spin–orbit coupling is left out, which can move the gradients at and beside Au. In our tests it moved some heavy elements' by next to nothing, and Bi's in Bi₂Se₃ by over half.", "Where the asymmetry is near 1, the signs and Vzz's axis say little."], "caution": "Some of these results are doubtful; see the notes after them.", "structure": {"cell": {"a": 2.906, "b": 4.282, "c": 16.521}, "sites": [["Ag", "1a", 0, 0, 0], ["Au", "1a", 0, 0, 0.2697], ["Au", "1b", 0, 0.5, 0.4585], ["Au", "1c", 0.5, 0, 0.7028], ["Au", "1d", 0.5, 0.5, 0.9018], ["Zn", "1a", 0, 0, 0.562], ["Zn", "1a", 0, 0, 0.8446], ["Zn", "1b", 0, 0.5, 0.1067], ["Zn", "1b", 0, 0.5, 0.7502], ["Zn", "1c", 0.5, 0, 0.136], ["Zn", "1c", 0.5, 0, 0.4139], ["Zn", "1d", 0.5, 0.5, 0.3088], ["Zn", "1d", 0.5, 0.5, 0.5997]], "relaxed_in": "r²SCAN", "starting_structure": "a calculated one from the Alexandria database"}, "values": {"sites": {"Au1": {"isomer_shift_mm_per_s": null, "quadrupole_splitting_mm_per_s": -1.57, "Vzz_1e21_V_per_m2": -14.7, "asymmetry": 0.23, "Vzz_axis": "along a (towards a neighbouring Au)"}, "Au2": {"isomer_shift_mm_per_s": null, "quadrupole_splitting_mm_per_s": 0.62, "Vzz_1e21_V_per_m2": 5.36, "asymmetry": 0.76, "Vzz_axis": "along c"}, "Au3": {"isomer_shift_mm_per_s": null, "quadrupole_splitting_mm_per_s": 0.3, "Vzz_1e21_V_per_m2": 2.49, "asymmetry": 0.92, "Vzz_axis": "along b"}, "Au4": {"isomer_shift_mm_per_s": null, "quadrupole_splitting_mm_per_s": 2.26, "Vzz_1e21_V_per_m2": 18.9, "asymmetry": 0.89, "Vzz_axis": "along c"}}}, "ground_state": {"method": "r²SCAN", "program": "dft", "energy_above_hull_meV_per_atom": 63, "magnetic_order": "none"}, "notes_on_the_results": {"notes": ["The parameters are for atoms at rest. Velocities are for the γ ray of 77.3 keV. The splitting has the sign of eQVzz, for the ground level's tabulated quadrupole moment Q of +547 mb (Stone, IAEA, INDC(NDS)-0833, 2021). A site's number counts its element's sites in the structure's order.", "At Au1 the isomer shift comes out as +2.45 mm/s.", "At Au1, a coarser mesh of k-points changes the quadrupole splitting by 0.08 mm/s.", "At Au2 the isomer shift comes out as +2.18 mm/s.", "At Au3 the isomer shift comes out as +1.98 mm/s.", "At Au4 the isomer shift comes out as +1.24 mm/s.", "By Löwdin's projections in the DFT code, Au1's d orbitals hold 9.78 electrons, and dxy + dx²−y² − (dxz + dyz)/2 − dz² is +0.02, with z along the axis of Vzz; Au2's d orbitals hold 9.77 electrons, and dxy + dx²−y² − (dxz + dyz)/2 − dz² is 0.00, with z along the axis of Vzz; Au4's d orbitals hold 9.79 electrons, and dxy + dx²−y² − (dxz + dyz)/2 − dz² is −0.03, with z along the axis of Vzz. These counts move charge from anions to cations, so they compare only between sites with like neighbours, and to about 0.03 electron. A positive imbalance makes Vzz more positive, but uneven p orbitals, which aren't counted, often outweigh it.", "The isomer shift is against a source in Pt, from the density at the nucleus by a straight line that is fitted to the measured shifts of 12 sites. It misses those by nearly a fifth of their range, so the shift isn't given as a value."]}, "run_times": {"this_property": ["r²SCAN single point with electric field gradients (13 atoms, 918 k-points): 2.6 min on 4 vCPUs (Intel Xeon).", "r²SCAN single point with electric field gradients on a coarser k-mesh as a check (13 atoms, 432 k-points): 2.2 min on 4 vCPUs (Intel Xeon).", "r²SCAN single point (13 atoms, 432 k-points): 41 s on 16 vCPUs (Intel Xeon).", "Together these used 30 vCPU-minutes."]}}